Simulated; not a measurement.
{"formula": "K2CaMgBr6", "space_group": "P2_1/c", "property": "refractive index and optical absorption", "method": {"name": "r²SCAN+rVV10 by independent particles, moved to HSE06's gap, without excitons, local fields, phonons or spin–orbit coupling", "program": "dft", "known_error": "In our tests on 54 crystals with direct gaps over 1.2 eV, it missed the refractive index measured below the gap by 3% on average, while Abbe numbers were about a quarter too high, and absorption near the edge was often only half the measured."}, "notes": ["The onsets rest on HSE06's gap, which is too narrow in such halides, and leave out excitons, which lower a real edge and so take back part of that error. In our tests on five, that gap lay from 1.5 eV under the measured edge of absorption to 0.3 above it.", "The remaining notes are on the crystal's structure and ground state.", "The gap of a halide in r²SCAN+rVV10 is typically 25 to 35% too narrow, by our tests."], "caution": "Some of these results are doubtful; see the notes after them.", "values": {"refractive_index_at_long_wavelengths": 1.76, "electronic_permittivity": 3.1, "refractive_index_at_589_nm": 1.79, "birefringence_at_long_wavelengths": 0.003, "birefringence_at_589_nm": 0.003, "abbe_number": 35, "onset_of_direct_absorption_at_1_per_μm_eV": 5.71, "onset_above_band_gap_eV": 0.02, "onset_of_direct_absorption_at_10_per_μm_eV": 6.2, "direct_absorption_at_589_nm_per_μm": 0, "efficiency_of_an_ideal_solar_cell_0.5_μm_thick_by_direct_absorption_percent": 0.0}, "structure": {"cell": {"a": 7.342, "b": 7.746, "c": 12.91, "beta": 124.43}, "sites": [["K", "4e", 0.2791, 0.0786, 0.7519], ["Ca", "2a", 0, 0, 0], ["Mg", "2d", 0.5, 0, 0.5], ["Br", "4e", 0.163, 0.018, 0.2597], ["Br", "4e", 0.2476, 0.6873, 0.0475], ["Br", "4e", 0.3659, 0.2054, 0.0481]], "relaxed_in": "r²SCAN+rVV10", "starting_structure": "a calculated one from the Alexandria database"}, "ground_state": {"method": "r²SCAN+rVV10", "program": "dft", "energy_above_hull_meV_per_atom": 17, "magnetic_order": "none"}, "notes_on_the_results": {"notes": ["Every transition is moved up by 0.48 eV, which makes the least direct gap 5.68 eV, as in HSE06. That is also its band gap.", "The transition across r²SCAN+rVV10's least direct gap, at Γ, is allowed: its Kane energy 2|p|²/m is 10.04 eV, as a mean over polarisations. That is summed over the 3 transitions within about 0.03 eV of the lowest.", "The polarisations' onsets lie close together: their spread, from where one reaches 1 per μm to where all do, is 0.01 eV.", "Up to 13 eV, the mean ε₂, smoothed by 0.1 eV, has peaks of 3.9 at 6.8 eV and 5.4 at 8.9 eV.", "Spin–orbit coupling, which is left out, narrows the least direct gap by 0.17 eV, and may move the onsets by as much."]}, "run_times": {"this_property": ["HSE06 single point with band energies (20 atoms, 8 k-points, bands at 5 k-points): 36 s on 16 vCPUs (Intel Xeon).", "r²SCAN+rVV10 single point with independent-particle optics (20 atoms, 36 k-points, 196 bands, k·p interpolation between the k-points): 46 s on 16 vCPUs (Intel Xeon).", "r²SCAN+rVV10 single point with independent-particle optics (20 atoms, 36 k-points, 1 k-point for the optics, 68 empty bands): 25 s on 16 vCPUs (Intel Xeon).", "Together these used 29 vCPU-minutes."]}}